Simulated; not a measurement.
{"formula": "Pd4Zn", "space_group": "Fdd2", "property": "relaxed structure and formation energy", "method": {"name": "r²SCAN", "program": "dft", "known_error": "On alloys and other crystals with few anions or none in our tests, it missed measured formation enthalpies by 0.05 eV per atom and volumes by 1.5% on average. Its competing phases and elements may have used any of our builds. Put on one zero, their energies agreed within 0.13 meV per atom in nine of ten, but about one magnetic run in fifty ended in another state."}, "notes": ["A learned potential took the relaxation's first steps, and DFT finished it. No distortion of lower symmetry was looked for, except any that an order of spins or orbitals brings, so the crystal may be unstable against one.", "The hull is built from a list of measured and predicted phases of these elements, in the same method. Most of those were relaxed by a learned potential and then loosely by DFT, which in a few left the potential's cell as it was.", "In our tests the cohesive energies of 22 transition metals missed by 0.4 eV per atom on average, and a compound carries its elements' errors in proportion.", "The states at the Fermi level are averaged over about 0.1 eV.", "A label such as Pd1 counts that element's sites, in the structure's order.", "The formation energy is relative to fcc Pd (ferromagnetic in r²SCAN, unlike the real metal; the moments lower that metal by about 10 meV per Pd atom) and hcp Zn."], "structure": {"cell": {"a": 9.346, "b": 13.235, "c": 4.786}, "sites": [["Pd", "16b", 0.0255, 0.1987, 0], ["Pd", "16b", 0.0324, 0.0979, 0.5121], ["Zn", "8a", 0, 0, 0.034]], "relaxed_in": "r²SCAN", "before_relaxation": {"source": "a calculated one from the Alexandria database", "space_group": "Fdd2", "cell": {"a": 9.418, "b": 13.401, "c": 4.838}, "sites": [["Pd", "16b", 0.0239, 0.1988, 0], ["Pd", "16b", 0.0308, 0.0979, 0.5125], ["Zn", "8a", 0, 0, 0.033]]}}, "values": {"formation_energy_eV_per_atom": -0.225, "energy_above_hull_meV_per_atom": 67, "cohesive_energy_eV_per_atom": 3.8, "band_gap_eV": 0.0, "states_at_fermi_level_per_eV_per_atom": 1.03, "unenhanced_sommerfeld_coefficient_mJ_per_K2_per_mol_of_atoms": 2.43, "density_g_per_cm3": 11.02, "volume_Å3_per_atom": 14.8, "magnetic_order": "none", "dimensions_of_bonding": 3, "is_polar": true, "nearest_neighbours_Å": {"Pd–Zn": 2.59}, "neighbours": {"Pd1": "3 Zn (1 at 2.59, 1 at 2.65 and 1 at 2.86 Å) and 8 Pd at 2.67 to 2.90 Å", "Pd2": "3 Zn (1 at 2.65, 1 at 2.83 and 1 at 3.06 Å) and 9 Pd at 2.66 to 2.90 Å", "Zn": "12 Pd at 2.59 to 3.06 Å [distorted anticuboctahedron]"}, "lowest_mixture_of_other_formulas": [{"formula": "Pd8Zn", "space_group": "I4/mmm", "share_of_atoms": 0.6, "formation_energy_eV_per_atom": -0.166, "structure_is_from": "OQMD"}, {"formula": "Pd2Zn", "space_group": "Pnma", "share_of_atoms": 0.4, "formation_energy_eV_per_atom": -0.48, "structure_is_from": "the Materials Project"}], "energy_above_that_mixture_meV_per_atom": 67}, "notes_on_the_results": {"notes": ["Another structure of this formula, one from the Materials Project in space group R-3m, lies 11 meV per atom above the crystal.", "No lower state came from starting with parallel or opposed spins."]}, "run_times": {"relaxation_and_ground_state": ["The learned potential PET-MAD, first guess at the structure, which DFT may not use (10 atoms): 15 s on 4 vCPUs (AMD EPYC).", "r²SCAN single point, 7 runs (10 atoms): from 25 s (240 k-points, light settings) to 74 s (648 k-points) on 4 vCPUs (Intel Xeon), summing to 5.5 min.", "r²SCAN single point, 4 runs (10 atoms, 240 k-points, spin-polarised, light settings): 17 to 25 s each on 16 vCPUs (Intel Xeon), summing to 79 s.", "r²SCAN relaxation (10 atoms, 256 k-points, 7 steps): 15 s on 16 vCPUs (Intel Xeon).", "r²SCAN single point with band energies (10 atoms, 324 k-points, bands at 258 k-points): 28 s on 16 vCPUs (Intel Xeon).", "Together these used 56 vCPU-minutes."]}}